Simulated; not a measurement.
{"formula": "Sr3FeTiO7", "space_group": "I4mm", "property": "relaxed structure and formation energy", "method": {"name": "r²SCAN+U (U = 2.5 eV on Fe and 1.4 eV on Ti)", "program": "dft", "known_error": "On oxides and halides with a U in our tests, it missed measured formation enthalpies by 0.03 eV per atom and volumes by 1% on average. Its competing phases and elements may have used any of our builds. Put on one zero, their energies agreed within 0.13 meV per atom in nine of ten, but about one magnetic run in fifty ended in another state."}, "notes": ["The hull is built from a list of measured and predicted phases of these elements, in the same method. Most of those were relaxed by a learned potential and then loosely by DFT, which in a few left the potential's cell as it was.", "The energies of the metals with a U, and of O₂, F₂ and Cl₂, each have a shift that is fitted to measured formation enthalpies.", "The states at the Fermi level are averaged over about 0.1 eV.", "A label such as Sr1 counts that element's sites, in the structure's order.", "The formation energy is relative to fcc Sr (ferromagnetic in r²SCAN, unlike the real metal; the moments lower that metal by about 8 meV per Sr atom), Fe's fitted energy, Ti's fitted energy and O₂'s fitted energy.", "Our list of phases has no other structure of this formula, so none was compared.", "r²SCAN+U can choose the wrong magnetic order, or give one to a crystal that really has none."], "caution": "Some of these results are doubtful; see the notes after them.", "values": {"formation_energy_eV_per_atom": -2.904, "energy_above_hull_meV_per_atom": 5, "band_gap_eV": 0.0, "states_at_fermi_level_per_eV_per_atom": 0.06, "unenhanced_sommerfeld_coefficient_mJ_per_K2_per_mol_of_atoms": 0.14, "density_g_per_cm3": 5.21, "volume_Å3_per_atom": 12.71, "magnetic_order": "ferromagnetic", "kind_of_order_is_decided_in_this_method": false, "net_moment_μB_per_formula_unit": 4.0, "dimensions_of_bonding": 3, "is_polar": true, "nearest_neighbours_Å": {"Fe–O": 1.92, "Ti–O": 1.95, "Sr–O": 2.47}, "neighbours": {"Sr1 and Sr3": "9 O at 2.47 to 2.76 Å", "Sr2": "12 O (4 at 2.70, 4 at 2.75 and 4 at 2.78 Å) [SrO₁₂ cuboctahedron]", "Fe": "6 O (2 at 1.92 and 4 at 1.95 Å) [FeO₆ octahedron]", "Ti": "6 O (5 at 1.95 and 1 at 2.00 Å) [TiO₆ octahedron]", "O1": "1 Fe at 1.92 Å and 5 Sr (1 at 2.47 and 4 at 2.76 Å)", "O2": "1 Fe at 1.92 Å, 1 Ti at 2.00 Å (Fe–O–Ti 180°) and 4 Sr at 2.75 Å", "O3": "1 Ti at 1.95 Å and 5 Sr (1 at 2.51 and 4 at 2.76 Å)", "O4": "2 Fe at 1.95 Å (179° apart) and 4 Sr (2 at 2.60 and 2 at 2.70 Å)", "O5": "2 Ti at 1.95 Å (178° apart) and 4 Sr (2 at 2.65 and 2 at 2.78 Å)"}, "shortest_distances_of_other_pairs_Å": {"Sr–Fe": 3.24, "Sr–Ti": 3.27, "Sr–Sr": 3.61, "Fe–Fe": 3.89, "Ti–Ti": 3.89, "Fe–Ti": 3.92}, "lowest_mixture_of_other_formulas": [{"formula": "Sr2FeO4", "space_group": "I4/mmm", "share_of_atoms": 0.583, "formation_energy_eV_per_atom": -2.517, "structure_is_from": "the Materials Project"}, {"formula": "SrTiO3", "space_group": "I4/mcm", "share_of_atoms": 0.417, "formation_energy_eV_per_atom": -3.459, "structure_is_from": "the Materials Project"}], "energy_above_that_mixture_meV_per_atom": 5}, "structure": {"cell": {"a": 3.891, "c": 20.156}, "sites": [["Sr", "2a", 0, 0, 0], ["Sr", "2a", 0, 0, 0.179], ["Sr", "2a", 0, 0, 0.3668], ["Fe", "2a", 0, 0, 0.5847], ["Ti", "2a", 0, 0, 0.7791], ["O", "2a", 0, 0, 0.4894], ["O", "2a", 0, 0, 0.68], ["O", "2a", 0, 0, 0.8756], ["O", "4b", 0, 0.5, 0.0857], ["O", "4b", 0, 0.5, 0.2777]], "relaxed_in": "r²SCAN+U (U = 2.5 eV on Fe and 1.4 eV on Ti)", "before_relaxation": {"source": "a calculated one, made by putting other elements into a structure from the Materials Project or the Crystallography Open Database and relaxing it with the learned potential PET-OMat", "space_group": "I4mm", "cell": {"a": 3.924, "c": 20.406}, "sites": [["Sr", "2a", 0, 0, 0], ["Sr", "2a", 0, 0, 0.1799], ["Sr", "2a", 0, 0, 0.3668], ["Fe", "2a", 0, 0, 0.5849], ["Ti", "2a", 0, 0, 0.7797], ["O", "2a", 0, 0, 0.4886], ["O", "2a", 0, 0, 0.681], ["O", "2a", 0, 0, 0.8756], ["O", "4b", 0, 0.5, 0.0859], ["O", "4b", 0, 0.5, 0.2783]]}}, "notes_on_the_results": {"notes": ["A learned potential took the relaxation's first steps, and DFT finished it. Its relaxation looked for no distortion of lower symmetry, except any that an order of spins or orbitals brings. A separate calculation of its harmonic phonons, in the same method, gave an imaginary mode. That may mean that the crystal would distort at 0 K, but in a metal or a magnet it can also be only an error of that calculation. These values are for the structure as given.", "Through its 9 O, Sr1 shares faces with 5 Sr and 4 Fe, edges with 4 Sr, and corners with 8 Sr and 1 Ti. Through its 12 O, Sr2 shares faces with 6 Sr, 4 Fe and 4 Ti, and corners with 12 Sr. Through its 9 O, Sr3 shares faces with 5 Sr and 4 Ti, edges with 4 Sr, and corners with 8 Sr and 1 Fe. Through its 6 O, Fe shares faces with 8 Sr, and corners with 1 Sr, 4 Fe (Fe–O–Fe 179°) and 1 Ti. Through its 6 O, Ti shares faces with 8 Sr, and corners with 1 Sr, 1 Fe and 4 Ti (Ti–O–Ti 178°).", "The magnetic order is undecided, since the lowest states are too close to rank with confidence.", "The Fe ions lie on a symmetry axis and, by a rough count from the net moment, may have their d level partly filled, and no run started from a Jahn–Teller distortion that alternates from ion to ion. So r²SCAN+U could have missed a gap that needs such a distortion, or an order of the orbitals or charges.", "Occupations of the d shells' natural orbitals, out of 1 for each spin, with U = 2.5 eV on Fe and 1.4 eV on Ti: Fe, majority 1.00 × 3, 0.90, 0.85 and minority 0.33, 0.27, 0.16 × 2, 0.15; Ti, 0.30, 0.29, 0.19 × 2, 0.18 in both spins.", "The electrons with a U may settle in several states, and this is the lowest that a search found in this cell.", "The crystal comes out as a metal with its U, which suits insulators: a U favours moments, and an order of charges or orbitals that would open a gap can be missed."]}, "run_times": {"relaxation_and_ground_state": ["r²SCAN+U single point, 14 runs (spin-polarised): from 7 s (12 atoms, 64 k-points) to 4.6 min (24 atoms, 100 k-points, light settings) on 4 vCPUs, summing to 11 min.", "r²SCAN+U single point, 6 runs (spin-polarised): from 13 s (12 atoms, 576 k-points, light settings) to 4.4 min (48 atoms, 400 k-points) on 16 vCPUs (AMD EPYC), summing to 8.7 min.", "r²SCAN+U search for the lowest filling of the orbitals, 2 runs (12 atoms, 25 k-points, spin-polarised, light settings): 6 to 8 s each on 4 vCPUs (AMD EPYC).", "r²SCAN+U relaxation (12 atoms, 256 k-points, spin-polarised, 5 steps): 59 s on 4 vCPUs (Intel Xeon Platinum 8488C).", "r²SCAN+U relaxation (48 atoms, 80 k-points, spin-polarised, 5 steps): 2.2 min on 16 vCPUs (AMD EPYC).", "r²SCAN+U single point (12 atoms, 243 k-points, light settings): 13 s on 4 vCPUs (AMD EPYC).", "r²SCAN+U single point with band energies, 2 runs (12 atoms, 1,600 k-points, spin-polarised): 62 s (bands at 7 k-points) and 2.5 min (bands at 157 k-points) on 4 vCPUs.", "Together these used 4.0 vCPU-hours."]}}